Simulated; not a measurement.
{"formula": "KBa2V2F11", "space_group": "C2/m", "property": "refractive index and optical absorption", "method": {"name": "r²SCAN+U by independent particles, moved to HSE06's gap, without excitons, local fields, phonons or spin–orbit coupling", "program": "dft", "known_error": "We have no test on magnets, and in our tests on 54 other crystals with direct gaps over 1.2 eV, it missed the refractive index measured below the gap by 3% on average."}, "notes": ["The onsets share the error of HSE06's gap. In our tests on 44 magnetic insulators of 3d metals, HSE06 missed the measured gap, mostly an edge of absorption, by 0.7 eV on average, and was usually too wide.", "Coordinates of k are in the reciprocal axes of the conventional cell.", "The remaining notes are on the crystal's structure and ground state.", "In our tests on five chlorides and bromides, the gap in r²SCAN with a U was up to 1.5 eV too narrow. We have tested no fluoride, whose gap may be several eV too narrow.", "r²SCAN+U can choose the wrong magnetic order, or give one to a crystal that really has none.", "With a U, an order of the d orbitals can distort a crystal far more than it really does."], "caution": "Some of these results are doubtful; see the notes after them.", "structure": {"cell": {"a": 16.687, "b": 5.813, "c": 5.842, "beta": 108.68}, "sites": [["K", "2a", 0, 0, 0], ["Ba", "4i", 0.2503, 0, 0.7537], ["V", "4i", 0.3779, 0, 0.3672], ["F", "2d", 0, 0.5, 0.5], ["F", "4i", 0.2524, 0, 0.2348], ["F", "8j", 0.1265, 0.2661, 0.8674], ["F", "8j", 0.135, 0.2684, 0.4118]], "relaxed_in": "r²SCAN+U (U = 1 eV on V)", "starting_structure": "a calculated one, made by putting other elements into a structure from the Materials Project or the Crystallography Open Database and relaxing it with the learned potential PET-OMat"}, "values": {"refractive_index_at_long_wavelengths": 1.48, "electronic_permittivity": 2.18, "refractive_index_at_589_nm": 1.49, "refractive_index_at_589_nm_by_polarisation": {"perpendicular to the bc plane": 1.47, "along b": 1.49, "along c": 1.5}, "birefringence_at_long_wavelengths": 0.024, "birefringence_at_589_nm": 0.025, "abbe_number": 77, "onset_of_direct_absorption_at_1_per_μm_eV": 6.32, "onset_above_band_gap_eV": 2.68, "onset_of_direct_absorption_at_10_per_μm_eV": 6.34, "direct_absorption_at_589_nm_per_μm": 0, "efficiency_of_an_ideal_solar_cell_0.5_μm_thick_by_direct_absorption_percent": 0.0}, "ground_state": {"method": "r²SCAN+U", "program": "dft", "energy_above_hull_meV_per_atom": 34, "magnetic_order": "antiferromagnetic"}, "notes_on_the_results": {"notes": ["Every transition is moved up by 1.85 eV, which makes the least direct gap 3.67 eV, as in HSE06. The band gap in HSE06 is 3.64 eV, and without phonons nothing is absorbed between the two.", "The transition across r²SCAN+U's least direct gap, at the zone-boundary point k = (1, 0, 0), is forbidden or nearly so: its Kane energy 2|p|²/m is under 0.01 eV. No transition at that point up to 3.0 eV higher has a mean Kane energy of 1 eV.", "Direct absorption that is under 1 per μm, but can still matter in a thick piece, begins at the least direct gap of 3.67 eV.", "The polarisations' onsets lie close together: their spread, from where one reaches 1 per μm to where all do, is 0.06 eV.", "Up to 11 eV, the mean ε₂, smoothed by 0.1 eV, has peaks of 0.37 at 6.4 eV, 0.61 at 7.9 eV and 2.3 at 10.6 eV.", "The shift exceeds the gap that it corrects, so the strength of the absorption near the edge is uncertain. Where that absorption is strong, the index is uncertain too, even at long wavelengths. In a magnet one shift for all transitions is crude, and those within an ion's own shell, which colour many such crystals, are missing.", "The remaining notes are on the crystal's structure and ground state.", "The crystal's relaxation began in space group I4/mmm with 16 atoms in the primitive cell, and didn't keep that symmetry."]}, "run_times": {"this_property": ["HSE06 single point with band energies (16 atoms, 32 k-points, bands at 3 k-points, spin-polarised): 2.1 min on 16 vCPUs (Intel Xeon).", "r²SCAN+U single point with independent-particle optics (16 atoms, 147 k-points, 141 bands, k·p interpolation between the k-points, spin-polarised): 2.6 min on 16 vCPUs (Intel Xeon).", "r²SCAN+U single point with independent-particle optics (16 atoms, 147 k-points, 1 k-point for the optics, 45 empty bands, spin-polarised): 93 s on 16 vCPUs (Intel Xeon).", "Together these used 99 vCPU-minutes."]}}